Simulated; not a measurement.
{"formula": "Mn3Fe", "space_group": "P4/mmm", "property": "electric field gradients and quadrupole couplings", "method": {"name": "r²SCAN", "program": "dft", "known_error": "In our tests on 74 crystals, none a known magnet or with a U, 83 quadrupole couplings lay typically 10% from the measured ones, but small ones can be far off, and in four salts with nearly degenerate d orbitals Fe's Mössbauer splittings were mostly 1.6 to 3 times too large."}, "notes": ["The gradients are for atoms at rest. Vzz is the tensor's principal value of largest size. A coupling is the size of eQVzz/h, for the isotope's tabulated quadrupole moment Q (Stone, IAEA, INDC(NDS)-0833, 2021). A site's number counts its element's sites in the structure's order.", "The gradients are those of the magnetic state, whose order, uneven filling of the orbitals or slight distortion can give a site a gradient or an asymmetry that the structure's symmetry forbids. Where it makes a site's atoms differ, the largest is given. An NQR line leaves out the hyperfine field of that order, which would split it.", "The remaining notes are on the crystal's structure and ground state.", "r²SCAN puts the magnetic metals Cr, Fe and Co too low in energy beside many of their compounds, so one that has been made can seem unstable, most of all where that element is among its competing phases.", "r²SCAN can give a metal moments that are too large, or that the real one lacks, and can choose the wrong order.", "r²SCAN's large moments on Mn made several metals' volumes over 5% too large in our tests."], "caution": "Some of these results are doubtful; see the notes after them.", "values": {"sites": {"Mn1": {"Vzz_1e21_V_per_m2": -0.04}, "Mn2": {"Vzz_1e21_V_per_m2": -2.68, "asymmetry": 0.64, "Vzz_axis": "at right angles to c", "isotope": "55Mn", "quadrupole_coupling_size_MHz": 21.4, "highest_NQR_line_MHz": 6.0}, "Fe": {"Vzz_1e21_V_per_m2": -7.11, "asymmetry": 0.0}}}, "structure": {"cell": {"a": 3.827, "c": 3.574}, "sites": [["Mn", "1a", 0, 0, 0], ["Mn", "2e", 0, 0.5, 0.5], ["Fe", "1c", 0.5, 0.5, 0]], "relaxed_in": "r²SCAN", "starting_structure": "a calculated one from the Open Quantum Materials Database"}, "ground_state": {"method": "r²SCAN", "program": "dft", "energy_above_hull_meV_per_atom": 49, "magnetic_order": "ferrimagnetic"}, "notes_on_the_results": {"notes": ["By Löwdin's projections, Mn1's d orbitals hold 5.49 electrons, and dxy + dx²−y² − (dxz + dyz)/2 − dz² is −0.04, with z along the axis of Vzz; Mn2's d orbitals hold 5.76 electrons, and dxy + dx²−y² − (dxz + dyz)/2 − dz² is −0.05, with z along the axis of Vzz. These counts move charge from anions to cations, so they compare only between sites with like neighbours, and to about 0.03 electron. A positive imbalance makes Vzz more positive, but uneven p orbitals, which aren't counted, often outweigh it.", "At Fe, a coarser mesh of k-points may change the gradient by up to a quarter, or by 0.04 × 10²¹ V/m² where it is small.", "At Mn1 the asymmetry comes out as 0.00, with Vzz along c, and 55Mn's coupling and highest NQR line as 0.297 and 0.089 MHz. Only Vzz is given as a value, and it shows only that the gradient is near zero, since in a metal so small a one may be mostly the k-mesh's noise.", "The remaining notes are on the crystal's structure and ground state.", "The crystal's relaxation began in space group Pm-3m with 4 atoms in the primitive cell, and didn't keep that symmetry.", "A non-collinear magnetic order, of which none was calculated, is likely to be lower."]}, "run_times": {"this_property": ["r²SCAN single point with electric field gradients, 2 runs (4 atoms, spin-polarised): 69 s (7,200 k-points) and 87 s (18,900 k-points) on 16 vCPUs (Intel Xeon).", "r²SCAN single point (4 atoms, 3,744 k-points, spin-polarised): 2.2 min on 4 vCPUs (Intel Xeon).", "Together these used 50 vCPU-minutes."]}}